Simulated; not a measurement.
{"formula": "Ba2ErSbO6", "space_group": "Fm-3m", "property": "infrared spectrum", "method": {"name": "r²SCAN, from the harmonic vibrations at Γ and the Born charges", "program": "our DFT code", "known_error": "In our tests of r²SCAN on 200 measured infrared and Raman lines of 41 crystals, half of the frequencies were within 1.6% and nine in ten within 7%, soft ones worst, but no intensity was compared with a measurement; none of those tests used our PAW files with 4f in the core."}, "notes": ["By symmetry, the optical modes are A1g + Eg + 2T2g, seen in Raman spectra alone; 4T1u, seen in infrared spectra alone; and T1g + T2u, seen in neither.", "Only a few kinds of bond are examined in naming a mode's motion, so it may also stretch others.", "The lines are at their harmonic, transverse frequencies. Stability away from Γ wasn't calculated. Intensities are areas, averaged over directions and for a mole of the formula as it's written. A relative one has the largest as 100, and is null where symmetry forbids the line. Only the main shares of the kinetic energy are given.", "The values leave out spin–orbit coupling.", "The remaining notes are on the crystal's structure and ground state.", "Er is calculated as trivalent, with its 4f electrons held in the core, so their moment and levels are left out. Its PAW file is pslibrary's, regenerated with an added f projector that was set by agreement with VASP.", "The gap in r²SCAN is usually too narrow, but the 4f levels that are left out, above all Pr's and Tb's, can really lie inside a wide gap, and make the real one narrower still.", "The ground state's values with spin–orbit coupling are our DFT code's without it, plus the changes that VASP finds in r²SCAN, since our DFT code can't add it with our PAW files that hold 4f electrons in the core."], "caution": "Some of these results are doubtful; see the notes after them.", "values": {"infrared_active_lines": 4, "strongest_line_cm-1": 614, "its_intensity_km_per_mol": 2971, "total_intensity_km_per_mol": 8130, "highest_polar_longitudinal_frequency_cm-1": 711, "lines": [{"frequency_cm-1": 60, "symmetry": "T1g", "relative_intensity": null, "raman_active": false, "kinetic_energy": "O 100%"}, {"frequency_cm-1": 105, "symmetry": "T2g", "relative_intensity": null, "raman_active": true, "kinetic_energy": "Ba 100%"}, {"frequency_cm-1": 112, "symmetry": "T1u", "relative_intensity": 26, "raman_active": false, "kinetic_energy": "Ba 58%, Er 15%"}, {"frequency_cm-1": 191, "symmetry": "T1u", "relative_intensity": 63, "raman_active": false, "kinetic_energy": "Er 57%, O 31%"}, {"frequency_cm-1": 243, "symmetry": "T2u", "relative_intensity": null, "raman_active": false, "kinetic_energy": "O 100%"}, {"frequency_cm-1": 322, "symmetry": "T1u", "relative_intensity": 84, "raman_active": false, "kinetic_energy": "Sb 52%, O 45%"}, {"frequency_cm-1": 375, "symmetry": "T2g", "relative_intensity": null, "raman_active": true, "kinetic_energy": "O 100%"}, {"frequency_cm-1": 576, "symmetry": "Eg", "relative_intensity": null, "raman_active": true, "kinetic_energy": "O 100%", "motion": "stretches Sb–O"}, {"frequency_cm-1": 614, "symmetry": "T1u", "relative_intensity": 100, "raman_active": false, "kinetic_energy": "O 95%", "motion": "stretches Sb–O"}, {"frequency_cm-1": 764, "symmetry": "A1g", "relative_intensity": null, "raman_active": true, "kinetic_energy": "O 100%", "motion": "stretches Sb–O"}]}, "structure": {"cell": {"a": 8.393}, "sites": [["Ba", "8c", 0.25, 0.25, 0.25], ["Er", "4a", 0, 0, 0], ["Sb", "4b", 0.5, 0.5, 0.5], ["O", "24e", 0.2626, 0, 0]], "relaxed_in": "r²SCAN", "starting_structure": "a measured one from the Crystallography Open Database"}, "ground_state": {"method": "r²SCAN", "program": "our DFT code", "energy_above_hull_meV_per_atom": 0, "magnetic_order_without_4f_moments": "none"}, "notes_on_the_results": {"notes": ["The second strongest line, at 322 cm⁻¹, is 84% as strong as the strongest, so a small error could make them change places.", "The Born charges, as means over directions and each element's atoms, are 2.72 for Ba, 4.24 for Er, 4.88 for Sb and −2.43 for O. A line's dipole needn't follow from the mean Born charges, since their principal values run from −3.35 to −1.97 for O. A flat surface's strongest phonon polariton, at which the permittivity is −1, lies at 688 cm⁻¹."]}, "run_times": {"this_property": ["Our DFT code, r²SCAN DFPT Γ-point phonons, permittivity and Born charges with their ground state (10 atoms, 4×4×4 k-mesh, 4×4×4 k-mesh for the field's response in a reduced basis, 8×8×8 k-mesh for the sum of the electric susceptibility): 3.4 min on 4 vCPUs (AMD EPYC)."]}}